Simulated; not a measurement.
{"formula": "ZnAl2S4", "space_group": "I-4", "property": "spin–orbit splittings at the band edges", "method": {"name": "r²SCAN with spin–orbit coupling", "program": "dft", "known_error": "In our tests on 11 semiconductors with no atom heavier than tellurium, r²SCAN's split-off energies were typically 5% under the measured ones (in Carrier and Wei, arXiv:cond-mat/0403409), while its gaps are usually too narrow, and its spin splittings have had only one test against measurement (Sakano et al., arXiv:1205.3005)."}, "notes": ["The bands, and so the gap, were made self-consistent with spin–orbit coupling, with no atom moved.", "Coordinates of k are in the reciprocal axes of the conventional cell.", "The remaining notes are on the crystal's structure and ground state.", "The gap in r²SCAN is typically 20 to 30% too narrow, by our tests."], "values": {"r²SCAN_gap_without_the_coupling_eV": 3.67, "r²SCAN_gap_with_the_coupling_eV": 3.67, "valence_top_at": "zone-boundary point k = (0.5, 0.5, 0)", "conduction_bottom_at": "Γ", "valence_spin_splitting_meV": 0, "valence_spin_splitting_coefficient_α_eV_Å": "under 0.05", "conduction_spin_splitting_meV": 0, "conduction_spin_splitting_coefficient_α_eV_Å": "under 0.05"}, "measured": ["Measured on ZnAl2S4 (layered hexagonal): band gap 4.36 eV.", "Measured on ZnAl2S4 (spinel, Fd-3m): band gap 3.42 eV."], "structure": {"cell": {"a": 5.314, "c": 10.348}, "sites": [["Zn", "2a", 0, 0, 0], ["Al", "2b", 0, 0, 0.5], ["Al", "2c", 0, 0.5, 0.25], ["S", "8g", 0.2434, 0.2433, 0.6291]], "relaxed_in": "r²SCAN", "starting_structure": "a calculated one from the Open Quantum Materials Database"}, "ground_state": {"method": "r²SCAN", "program": "dft", "energy_above_hull_meV_per_atom": 0, "magnetic_order": "none"}, "notes_on_the_results": {"notes": ["Without the coupling, neither edge is a threefold level that lies clear of the other bands, so no split-off energy is given.", "Spins at the valence edge: the band's two branches lie within 1 meV of each other. Near the zone-boundary point k = (0.5, 0.5, 0) they have no splitting that is linear in k, or one with a coefficient under 0.05 eV Å. The fit gives about 0.009, which is too small to be resolved here.", "Spins at the conduction edge: the band's two branches lie within 1 meV of each other. Near Γ they have no splitting that is linear in k, or one with a coefficient under 0.05 eV Å. The fit gives about 0.013, which is too small to be resolved here."]}, "run_times": {"this_property": ["r²SCAN+SOC single point with band energies (7 atoms, 75 k-points, with a search for the band edges over many further k-points): 16 s on 16 vCPUs (AMD EPYC)."]}}